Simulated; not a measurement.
{"material": "amorphous Cu₆₉Hf₃₁", "family": "amorphous metals", "design": {"base": "Cu", "second": "Hf", "second_percent": 31, "third": null, "third_percent": 0, "fourth": null, "fourth_percent": 0}, "nominal_atomic_percent": {"Cu": 69.0, "Hf": 31.0}, "method": "The learned potential PET-MAD-S 1.6 cooled 6 melts of about 100 atoms (starting temperature 1700 to 2000 K) at 14 to 16 K/ps, with its pressure corrected to DFT's, to 45% of their starting temperature, and then to 300 K in a few ps. r²SCAN then relaxed each glass's atoms and volume at 0 K. So fast a quench leaves more disorder than a real glass has, and the composition may really crystallise or unmix. VASP then calculated the cells in r²SCAN at one k-point, without spin. A cell counts as relaxed if no force is over 0.15 eV/Å. For the moduli, our DFT code relaxed the atoms of each cell further, to a tolerance of 0.01 eV/Å, in r²SCAN at one k-point, at VASP's volume and with spin treated as in VASP. In the cells that gave moduli, atoms moved by up to 0.64 Å, so some of the moduli are of a slightly different structure from the other values'. Our DFT code then relaxed the atoms again under each of six strains, at ±1%. A cell gives no moduli if an atom then moves by over 0.15 Å. The cells that stay elastic may be stiffer than the others. A standard error from two or three cells can be far too small. One k-point is coarse for a metal, so a finer mesh could move the moduli either way. The moduli are Voigt's averages, an upper bound. Neighbours are counted within the mean of their solid-angle shells, and their means are over the atoms. The mean bond length averages each kind of bond's median. In the list of neighbours alone, the pairs of Hf with any metal are instead counted up to the first minimum in each pair's radial distribution function, pooled over our metallic glasses: 3.66 Å for Cu–Hf and 4.02 Å for Hf–Hf. Those minima are broad, and cutoffs that were 0.1 Å shorter would lower the count around Hf by 3%. The longest of those pairs needn't touch. The solid-angle shells leave out a large atom's furthest neighbours, so the mean coordination number is under this list's average of 12.8, and the mean bond length is shorter than it would be over this list's pairs. Counts up to those minima weren't in the check against measurements. The formation energy is from the elements' crystals and molecules, whose runs had their own cutoff and k-meshes, with no correction.", "check_against_measurements": {"summary": "Against measurements on amorphous metals, this method's mean error, and its root-mean-square error in a change, were: density 3% high and 9% (31 cases); Young's modulus 9% low and 17% (58 cases, and 2 with no value). Over amorphous materials of all sorts, they were 1% high and 2% for 50 bond lengths, and 1% high and 13% for 53 coordination numbers. No formation energy or thermal conductivity was compared. Magnetisations were compared almost only for alloys rich in Fe, Co and Ni. The spins start parallel, so a dilute alloy can keep a moment here and really be no ferromagnet, as Co₄₅Y₅₅ did, with 0.12 T. Moduli for which DFT relaxed the atoms under strain, as here, weren't compared with measurements. In those that were, a learned potential proposed how the atoms shift, which relaxes them less fully, and so gives stiffer values. So this record's method is probably further below measured moduli, on average, than that comparison shows.", "properties": {"density": {"bar": "missed, with an error in a change of 9%, against a bar of 5.5% and 80% for predicting no change", "least_change_taken_as_resolved": "10%"}, "Young's modulus": {"bar": "unchecked", "least_change_taken_as_resolved": "22%"}}}, "known_limit": "The mean bond length averages each kind of bond's median length, by their numbers. So it isn't a true mean, and can't show a tail of long bonds.", "density_g_per_cm3": {"mean": 11.161, "standard_error": 0.019, "cells": 6}, "youngs_modulus_gpa": {"mean": 90.939, "standard_error": 0.71, "cells": 3}, "mean_coordination": {"mean": 11.967, "standard_error": 0.025, "cells": 6}, "mean_bond_length_angstrom": {"mean": 2.733, "standard_error": 0.002, "cells": 6}, "formation_energy_ev_per_atom": {"mean": -0.064, "standard_error": 0.003, "cells": 6}, "reuss_lower_bound_on_youngs_modulus_gpa": 81.499, "neighbours": {"Cu": {"Cu": {"number": 6.643, "median_distance_angstrom": 2.568}, "Hf": {"number": 4.903, "median_distance_angstrom": 2.788}}, "Hf": {"Cu": {"number": 10.914, "median_distance_angstrom": 2.788}, "Hf": {"number": 4.817, "median_distance_angstrom": 3.355}}}, "notes_on_the_results": {"remarks": ["Cell 1 gave no elastic constants. An atom moved by over 0.15 Å under a strain of 1%, which doesn't count as elastic.", "Cell 2 gave no elastic constants. An atom moved by over 0.15 Å under a strain of 1%, which doesn't count as elastic.", "Cell 3 gave no elastic constants. An atom moved by over 0.15 Å under a strain of 1%, which doesn't count as elastic."]}, "run_times": ["tight r²SCAN relaxation in our DFT code, 6 runs (99 to 101 atoms): 44 to 73 s each on 16 vCPUs (AMD EPYC, Intel Xeon).", "r²SCAN relaxations in our DFT code at a strain of each sign, 26 runs (99 to 101 atoms): 65 to 309 s each on 16 vCPUs (AMD EPYC, Intel Xeon)."]}